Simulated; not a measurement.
{"formula": "K3CeBi2Te6", "space_group": "C2/m", "property": "refractive index and optical absorption", "method": {"name": "r²SCAN+rVV10 by independent particles, moved to HSE06's gap, without excitons, local fields, phonons or spin–orbit coupling", "program": "dft", "known_error": "In our test on PbTe, whose gap spin–orbit coupling nearly closes, this method falsely made it a solar cell of 28% efficiency."}, "notes": ["Spin–orbit coupling, which is left out, splits a partly filled f shell, and may change the gap and this spectrum markedly.", "The onsets share the error of HSE06's gap. We have no test on such magnets, and in our tests on 44 magnetic insulators of 3d metals HSE06 missed the measured gap by 0.7 eV on average.", "The remaining notes are on the crystal's structure and ground state.", "r²SCAN leaves the 4f electron of trivalent Ce at the Fermi level, which can make an insulator a metal. A partly filled 4f shell has several states in r²SCAN, and a calculation can end in one that is up to 0.1 eV per atom above the lowest.", "The ground state's two gaps alone don't show whether spin–orbit coupling has inverted the bands.", "With spin–orbit coupling a gap in r²SCAN+rVV10 is usually too narrow, unless the bands are inverted, so it needn't be nearer the real one than the gap without.", "r²SCAN+rVV10 can choose the wrong magnetic order, or give one to a crystal that really has none."], "caution": "Some of these results are doubtful; see the notes after them.", "structure": {"cell": {"a": 7.927, "b": 13.732, "c": 8.551, "beta": 108.02}, "sites": [["K", "2a", 0, 0, 0], ["K", "4g", 0, 0.334, 0], ["Ce", "2d", 0, 0.5, 0.5], ["Bi", "4h", 0, 0.1669, 0.5], ["Te", "4i", 0.2333, 0, 0.7162], ["Te", "8j", 0.2415, 0.3306, 0.7162]], "relaxed_in": "r²SCAN+rVV10", "starting_structure": "a calculated one from the Alexandria database"}, "values": {"refractive_index_at_long_wavelengths": 2.65, "electronic_permittivity": 7.01, "refractive_index_at_589_nm": 2.86, "refractive_index_at_589_nm_by_polarisation": {"perpendicular to the ab plane": 2.66, "along b": 2.96, "along a": 2.97}, "birefringence_at_long_wavelengths": 0.227, "birefringence_at_589_nm": 0.309, "abbe_number": null, "onset_of_direct_absorption_at_1_per_μm_eV": 3.6, "onset_above_band_gap_eV": 1.17, "onset_of_direct_absorption_at_10_per_μm_eV": 3.88, "direct_absorption_at_589_nm_per_μm": 0, "efficiency_of_an_ideal_solar_cell_0.5_μm_thick_by_direct_absorption_percent": 1.3}, "ground_state": {"method": "r²SCAN+rVV10", "program": "dft", "energy_above_hull_meV_per_atom": 6, "magnetic_order": "ferromagnetic", "kind_of_order_is_decided_in_this_method": false}, "notes_on_the_results": {"notes": ["Spin–orbit coupling takes much of r²SCAN+rVV10's gap, so this spectrum, which lacks it, may be far from the real one.", "Every transition is moved up by 1.52 eV, which makes the least direct gap 2.57 eV, as in HSE06. The band gap in HSE06 is 2.42 eV, and without phonons nothing is absorbed between the two.", "The transition across r²SCAN+rVV10's least direct gap, at Γ, is forbidden or nearly so: its Kane energy 2|p|²/m is under 0.01 eV. The first transition at that point whose mean Kane energy is 1 eV or more lies 1.39 eV higher.", "Direct absorption that is under 1 per μm, but can still matter in a thick piece, begins at the least direct gap of 2.57 eV.", "The polarisations' onsets lie close together: their spread, from where one reaches 1 per μm to where all do, is 0.03 eV.", "Up to 10 eV, the mean ε₂, smoothed by 0.1 eV, has peaks of 18 at 4.4 eV and 7.6 at 7.0 eV.", "The mean index rises by 0.1887 from 656 to 486 nm, for an Abbe number of 9.9, which doesn't count, since the crystal absorbs at or near those wavelengths.", "Sunlight (AM1.5G) offers 7.2 mA/cm² above the band gap of 2.42 eV, of which a film 500 nm thick on a mirror, with no reflection at its front, absorbs 0.7 by direct transitions. With only the radiative loss of a perfect absorber with that gap, a film's efficiency would be 1.3%. That is as uncertain as the absorption near the edge.", "The shift exceeds the gap that it corrects, so the strength of the absorption near the edge is uncertain. Where that absorption is strong, the index is uncertain too, even at long wavelengths. In a magnet one shift for all transitions is crude, and those within an ion's own shell, which colour many such crystals, are missing. With Bi, spin–orbit coupling could lower the edge by anything from almost nothing to about 1.2 eV, and no value from this spectrum is corrected for that. If p, d or f levels of Bi and Te form a band edge, spin–orbit coupling mixes them, which can brighten a weak or forbidden transition, though not one that parity forbids. r²SCAN+rVV10 misplaces the f levels of Ce, so the transitions from or to them are unreliable.", "The remaining notes are on the crystal's structure and ground state.", "The magnetic order is undecided, since the lowest states are too close to rank with confidence.", "Beside the open 4f shell of trivalent Ce, the gap in r²SCAN+rVV10 usually opens at the 4f levels, and one of this size was typically a third of HSE06's in our tests."]}, "run_times": {"this_property": ["HSE06 single point with band energies, with its SCF unconverged (12 atoms, 3×3×3 k-mesh, bands at 7 k-points, spin-polarised): 2.5 min on 16 vCPUs (Intel Xeon).", "HSE06 single point with band energies (12 atoms, 3×3×3 k-mesh, bands at 7 k-points, spin-polarised): 10 min on 16 vCPUs (Intel Xeon).", "r²SCAN+rVV10 single point with independent-particle optics, 2 runs (12 atoms, 128 k-points, spin-polarised): 6.6 min (1 k-point for the optics, 33 empty bands) and 23 min (87 empty bands, k·p interpolation between the k-points) on 16 vCPUs (Intel Xeon).", "Together these used 11 vCPU-hours."]}}